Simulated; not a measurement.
{"formula": "CaAg2F8", "space_group": "I422", "property": "Seebeck coefficient against doping and temperature", "of": {"carriers": "holes"}, "method": {"name": "Boltzmann equation at a constant relaxation time, on r²SCAN's bands with spin–orbit coupling", "program": "The DFT code and BoltzTraP2 26.3.1", "known_error": "In our only tests with gaps over 1 eV in r²SCAN, on three oxides and TiCoSb, whose gaps reach 2.2 eV, it fell short of all 14 measured coefficients, typically by a third."}, "notes": ["BoltzTraP2 interpolated the bands from 95 k-points that symmetry leaves distinct, and misses further points near the edges by about 1 meV.", "Each mass is that of one parabolic band with as many holes and the same conductivity or Seebeck coefficient.", "The values without an axis are for grains of all orientations side by side.", "While one sign of carrier conducts, the coefficient depends on how the relaxation time changes with energy, and not on its length. The second set of values has scattering in proportion to the density of states, which in doped crystals missed measurements by more, nearly always falling short, and sometimes had the wrong sign.", "Doping only moves the Fermi level in the static crystal's bands, which is crude at 10²¹ per cm³. Phonon drag and polarons are left out, and whether the crystal can be so doped or so heated isn't calculated.", "The remaining notes are on the crystal's structure and ground state.", "In our tests on oxides and fluorides of Cu or Ag that is beyond divalent, the gap in r²SCAN was typically 45 to 65% narrower than HSE06's, which may itself be too wide."], "caution": "Some of these results are doubtful; see the notes after them.", "values": {"net_doping_per_cm3": [1e+18, 1e+19, 1e+20, 1e+21], "seebeck_coefficient_microvolt_per_K": {"300 K": [687, 490, 299, 152], "600 K": [811, 613, 416, 228], "900 K": [852, 655, 457, 261]}, "seebeck_coefficient_with_scattering_by_density_of_states_microvolt_per_K": {"300 K": [589, 392, 200, 49], "600 K": [718, 520, 324, 150], "900 K": [790, 593, 396, 209]}, "seebeck_coefficient_by_axis_microvolt_per_K": {"a": {"300 K": [686, 489, 298, 151], "600 K": [814, 615, 418, 231], "900 K": [855, 658, 459, 263]}, "c": {"300 K": [693, 495, 305, 153], "600 K": [795, 597, 400, 208], "900 K": [829, 636, 438, 241]}}, "conductivity_over_relaxation_time_1e18_per_ohm_m_s": {"300 K": [0.0077, 0.077, 0.75, 6.3], "600 K": [0.0055, 0.055, 0.55, 5.1], "900 K": [0.0045, 0.044, 0.44, 4.2]}, "conductivity_over_relaxation_time_by_axis_1e18_per_ohm_m_s": {"a": {"300 K": [0.01, 0.1, 0.97, 8.1], "600 K": [0.0072, 0.072, 0.71, 6.7], "900 K": [0.0059, 0.059, 0.58, 5.6]}, "c": {"300 K": [0.0031, 0.031, 0.31, 2.8], "600 K": [0.0022, 0.022, 0.22, 2.0], "900 K": [0.0016, 0.016, 0.16, 1.5]}}, "undoped_seebeck_coefficient_microvolt_per_K": {"900 K": 7}, "undoped_seebeck_coefficient_with_scattering_by_density_of_states_microvolt_per_K": {"900 K": 85}, "undoped_seebeck_coefficient_by_axis_microvolt_per_K": {"a": {"900 K": 475}, "c": {"900 K": -781}}, "undoped_conductivity_over_relaxation_time_1e18_per_ohm_m_s": {"900 K": 0.00021}, "undoped_conductivity_over_relaxation_time_by_axis_1e18_per_ohm_m_s": {"a": {"900 K": 0.00019}, "c": {"900 K": 0.00023}}, "undoped_carriers_of_each_sign_per_cm3": {"900 K": 2.3e+16}, "fermi_level_below_the_valence_band_top_eV": {"300 K": [-0.14, -0.08, -0.01, 0.07], "600 K": [-0.35, -0.23, -0.11, 0.02], "900 K": [-0.59, -0.41, -0.23, -0.05]}, "conductivity_mass_in_electron_masses": {"300 K": [3.7, 3.7, 3.8, 4.4], "600 K": [5.1, 5.1, 5.2, 5.5], "900 K": [6.3, 6.3, 6.4, 6.6]}, "seebeck_mass_in_electron_masses": {"300 K": [4.5, 4.5, 4.7, 6.2], "600 K": [5.9, 5.9, 5.9, 6.1], "900 K": [5.4, 5.4, 5.4, 5.3]}, "highest_power_factor_over_relaxation_time_1e10_W_per_m_K2_s": {"300 K": 15, "600 K": 27, "900 K": 29}, "doping_at_that_power_factor_per_cm3": {"300 K": 1e+21, "600 K": 1e+21, "900 K": 1e+21}, "seebeck_coefficient_at_that_power_factor_microvolt_per_K": {"300 K": 152, "600 K": 228, "900 K": 261}, "gap_of_these_bands_eV": 1.79}, "structure": {"cell": {"a": 5.5, "c": 10.569}, "sites": [["Ag", "4d", 0, 0.5, 0.25], ["Ca", "2a", 0, 0, 0], ["F", "16k", 0.1873, 0.3293, 0.6243]], "relaxed_in": "r²SCAN", "starting_structure": "a calculated one from the Open Quantum Materials Database"}, "ground_state": {"method": "r²SCAN", "program": "dft", "energy_above_hull_meV_per_atom": 6, "magnetic_order": "none"}, "notes_on_the_results": {"notes": ["The bands have a gap of 1.79 eV, against a gap of 1.80 eV without spin–orbit coupling.", "Within 0.3 eV of their top, the valence bands have maxima at the zone-boundary point k = (0, 0, 1) (one valley), at the zone-boundary point k = (0.5, 0.5, 0) (2 valleys, 0.07 eV lower), at Γ (one valley, 0.15 eV lower) and at the zone-boundary point k = (0.5, 0.5, 0.5) (2 valleys, 0.22 eV lower). Here k is in the reciprocal axes of the conventional cell. Valleys with a barrier of under 15 meV between them count as one.", "The undoped values hang on the gap, and the coefficient above all on the assumption that electrons and holes have the same relaxation time. At 900 K they hold only for a perfect crystal, since a real one's defects can outnumber so few carriers. At 900 K the coefficient can be tens of μV/K off, since the sums count no state over 18 kT from the Fermi level. At 300 and 600 K the gap is too wide for the sums to give them.", "The highest power factor is sought among the dopings of 10¹⁷ to 10²¹ per cm³ that give the coefficient the carriers' own sign, and leave the Fermi level within 0.5 eV of the gap. At 300, 600 and 900 K it is still rising at one of those limits.", "The remaining notes are on the crystal's structure and ground state.", "The crystal lies 6 meV per atom above another structure of this formula, one built by analogy with a form of HgAu₂F₈, in space group P4/mcc."]}, "run_times": {"this_property": ["r²SCAN+SOC single point with band energies, 2 runs (11 atoms, 75 k-points): 12 s (bands at 30 k-points) and 34 s (bands at 105 k-points) on 16 vCPUs (Intel Xeon).", "BoltzTraP2, band interpolation and Boltzmann transport (11 atoms, 24 bands, 95 irreducible k-points): 8 s on 4 vCPUs (Intel Xeon).", "BoltzTraP2, band interpolation and search for valleys (11 atoms, 24 bands, 95 irreducible k-points): 2 s on 4 vCPUs (Intel Xeon).", "Together these used 13 vCPU-minutes."]}}